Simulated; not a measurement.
{"fragment": "IrCp(CO)", "formula": "IrC6H5O", "abbreviations": {"Cp": "cyclopentadienyl, C5H5"}, "face": "Ir(111)", "about": "Part of a network of reactions for the thermal atomic layer deposition of Ir on itself. The slab was cut from the crystal at rev-vdW-DF2's lattice (a = 3.859 Å), and is 11.1 Å thick, with its lowest 67% of atoms held. In rev-vdW-DF2's tests of this slab with Cl, CO and an adatom, a finer k-mesh than the energies' moved an energy of adsorption by up to 0.02 eV (1.0%), a wider cell (where the site was the same) by 0.05 eV (2.3%), and more held layers by 0.06 eV (2.9%), where the percentages are of those energies' mean size.", "method": "Plane-wave PAW DFT. rev-vdW-DF2 made the structures and vibrations, from starts that learned potentials proposed, and r²SCAN+rVV10, optB88-vdW and RPBE are single points on those structures. optB88-vdW is close kin to rev-vdW-DF2, so their agreement shows little, and RPBE has no dispersion, so it binds large fragments too weakly. A star marks what is adsorbed. Each fragment is alone in its cell on a clean face, where a film that grows is crowded and rough. Energies are electronic, with no zero-point energy unless they say so. The slab is Ir96, with its lowest 64 atoms held, in a cell of 1.03 nm² by 30 Å, with a dipole correction. Its k-mesh is 2×2 shifted for structures and 3×3 shifted for energies, which are extrapolated from a Gaussian smearing of 0.2 eV. Each energy had a search for lower electronic states. rev-vdW-DF2's also tested for a magnet, and the other methods have spin only where it found one. Free molecules and solids were relaxed in rev-vdW-DF2 too, in cells and meshes of their own, and each method has one cutoff for them and the slab. Atoms count as bonded within 1.22 times the sum of their covalent radii plus 0.1 Å, and hollows of different stacking aren't told apart. Wavenumbers are with the slab held still, so by the reduced mass the stretch of a bond to one of its atoms is too low, by up to about half where that atom is much the lighter.", "search": "The learned potential PET-MAD relaxed 112 starts, which were made by docking it at random sites. It then tried 96 changes to the lowest. Another learned potential relaxed 144 more starts. DFT relaxed 5 of the proposed structures.", "known_errors": ["Against 9 binding energies of H, O and small molecules on Ru, Rh and Ir, derived from measurements, the mean absolute error was 0.33 eV (29% of the mean size) in rev-vdW-DF2, 0.49 (43%) in r²SCAN+rVV10, 0.33 (29%) in optB88-vdW and 0.29 (25%) in RPBE. In rev-vdW-DF2, all of them were too strong. RPBE's error is mostly that of NH₃ and two alkanes, which it binds too weakly or not at all. In rev-vdW-DF2, 7 differences between them of over 0.2 eV (0.61 on average) were 25% off, and 100% had the right sign. So rev-vdW-DF2 missed our pass mark (0.2 eV and 25%, with differences under 50% off and 85% right in sign). Trends between faces are barely tested. No measured case had a halogen, a precursor or a large ligand, or was on Mo or a compound.", "In all 26 whole reactions that were checked against tabulated enthalpies (of metal halides, carbonyls and RuO₄), all four methods put the way from the gaseous precursor to the film too far uphill, by a mean 1.6 to 1.9 eV a molecule (47% to 57% of the mean size). Their spread doesn't show this error, and how it's shared among the steps is unknown.", "A random 75 early fragments were searched again, about three times as hard and from another seed. In rev-vdW-DF2 that found a state over 0.1 eV lower (3% of a mean formation energy) in 6 of them, by at most 0.8 eV. The larger ones among them had had about 50 to 65 starts on PET-MAD, where later ones have 112."], "first_starts_that_became_something_else_on_PET-MAD": {"Ir(CHCHCHCHCH)(CO)*": 1}, "formation_energy_eV": {"reaction": "Ir(solid) + 6 CH4(g) + H2O(g) → IrCp(CO)* + 10.5 H2(g)", "rev-vdW-DF2": 5.86, "r²SCAN+rVV10": 6.47, "optB88-vdW": 5.77, "RPBE": 7.54, "range": "1.77 eV, 28% of their mean size (0.70 eV without RPBE)", "signs": "agree"}, "in_rev-vdW-DF2": {"bonded": "Ir to 3 Ir; C to 1 Ir", "bonds_to_the_slab_Å": {"Ir1–Ir(s)": [2.58, 2.58, 2.72], "C12–Ir(s)": [1.95]}, "own_bonds_Å": {"Ir1–C2": 2.26, "Ir1–C4": 2.24, "C2–C4": 1.43, "Ir1–C6": 2.22, "C4–C6": 1.44, "Ir1–C8": 2.24, "C6–C8": 1.44, "Ir1–C10": 2.25, "C2–C10": 1.44, "C8–C10": 1.43, "Ir1–C12": 2.11, "C12–O13": 1.18}, "bader_charge_e": 0.16, "bader_charges_e": {"Ir1": 0.35, "C2": -0.07, "C4": -0.07, "C6": -0.1, "C8": -0.07, "C10": -0.07, "C12": 0.81, "O13": -1.11}, "work_function_eV": {"clean": 5.75, "with_it": 4.47}, "d_band_centre_of_the_bonded_atoms_when_clean_eV": -2.13, "largest_move_of_a_slab_atom_Å": 0.23, "wavenumbers_cm-1": "39 52 54 61 89 107 138 231 287 302 332 389 446 510 546 557 803 805 816 827 841 896 898 978 994 1040 1042 1096 1240 1325 1333 1388 1407 1798 3109 3146 3150 3157 3164", "poses_and_their_eV_above_it_on_the_structures_mesh": [["Ir to 3 Ir; C to 1 Ir", 0.0], ["Ir to 3 Ir; C to 1 Ir", 0.03], ["Ir to 3 Ir; C to 2 Ir; O to 1 Ir", 0.33], ["Ir to 3 Ir; C to 1 Ir (×3)", 0.35], ["Ir to 3 Ir; C to 1 Ir (×3)", 0.45]], "structure_Å": "Ir1 0.00 0.00 2.13; C2 -0.75 0.08 4.26; H3 -1.41 0.88 4.59; C4 -1.16 -1.15 3.66; H5 -2.18 -1.47 3.47; C6 0.03 -1.88 3.31; H7 0.06 -2.86 2.84; C8 1.17 -1.09 3.69; H9 2.21 -1.37 3.54; C10 0.69 0.11 4.27; H11 1.30 0.94 4.63; C12 -0.02 2.11 2.16; O13 -0.04 2.86 3.08; Ir(s) -1.44 -0.46 0.03; Ir(s) 1.43 -0.47 0.04; Ir(s) -0.01 1.94 0.23"}, "run_times": ["a search for a fragment's poses with the learned potential PET-MAD (109 atoms): 1,294 s on 16 vCPUs (AMD EPYC).", "relaxations with a learned potential, and not DFT (109 atoms): 33 s on one shared H100.", "rev-vdW-DF2 relaxation of a slab, 6 runs (96 to 109 atoms): 58 to 703 s each on 16 vCPUs (AMD EPYC).", "rev-vdW-DF2 single point on a slab, with a search for lower electronic states, 3 runs (96 to 109 atoms): 37 to 802 s each on 16 vCPUs (AMD EPYC).", "r²SCAN+rVV10 single point on a slab, with a search for lower electronic states, 2 runs (96 to 109 atoms): 276 to 337 s each on 16 vCPUs (AMD EPYC).", "optB88-vdW single point on a slab, with a search for lower electronic states, 2 runs (96 to 109 atoms): 70 to 136 s each on 16 vCPUs (AMD EPYC).", "RPBE single point on a slab, with a search for lower electronic states, 2 runs (96 to 109 atoms): 52 to 87 s each on 16 vCPUs (AMD EPYC).", "rev-vdW-DF2 force constants of an adsorbate by finite differences in the DFT code, 3 runs (109 atoms): 902 to 1,103 s each on 16 vCPUs (AMD EPYC)."]}